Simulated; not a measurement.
{"title": "OH* → O* + H*, at two bonded surface atoms (Al–OH and N–H) on AlN(11-20)", "sort": "decomposition of an adsorbed fragment", "process": "epitaxy on AlN from the vapour, or its doping, pretreatment or contamination", "equation": "OH* → O* + H*", "surface": "AlN(11-20): the unreconstructed a-plane. It is clean but for the reacting site. The site is two bonded surface atoms (Al and N), of which the first bears OH and the second H. In the equation, * marks a group on the surface.", "series": [{"series": "decomposition of an adsorbed fragment, as the reaction changes (crystal: AlN; face: (11-20); cover of the other sites: none; site: two bonded surface atoms; other atom's group: H)", "what_changes": "the reaction", "here": "OH* → O* + H*, at two bonded surface atoms (Al–OH and N–H)"}, {"series": "decomposition of an adsorbed fragment, as the crystal changes (reaction: OH* → O* + H*; face: (11-20); cover of the other sites: none; site: two bonded surface atoms; other atom's group: H)", "what_changes": "the crystal", "here": "AlN, at two bonded surface atoms (Al–OH and N–H)"}, {"series": "decomposition of an adsorbed fragment, as the face changes (reaction: OH* → O* + H*; crystal: AlN; cover of the other sites: none; other atom's group: H; at two bonded surface atoms (Al–OH and N–H))", "what_changes": "the face", "here": "(11-20)"}], "method": {"slab": "The slab has 5 atomic layers, and was built at the bulk's r²SCAN+rVV10 lattice constants. Its lowest layer is held, as is the underside's ending of H. The top's reconstruction and cover were chosen, and weren't tested against others. For this record DFT relaxed all but the 32 held atoms of the slab's 99 (Al₄₀N₄₀H₁₈O), in a periodic cell of 10.75 by 9.95 Å at 90° (1.07 nm²) that is 22.5 Å high. Any DFT that went into making the slab beforehand, as for its lattice constants, was done in our DFT code, another plane-wave PAW code.", "dft": "Plane-wave PAW DFT in VASP 6.6.1, with a cutoff of 500 eV, a 2×2 mesh of k-points shifted from Γ by 0.5 and 0.5 of a step, Gaussian smearing of 0.02 eV and a dipole correction. The PAW datasets are VASP's Al, H_GW, N_GW_new and O_GW_new, whose projectors are applied in real space on slabs. Structures were converged on r²SCAN+rVV10's own forces, to 0.03 eV/Å unless a doubt says otherwise, by our optimiser, in which a learned potential only chooses the next point. Each energy is then a single point from a fresh start, with its total moment held at a whole number. Where a closed shell on a slab had orbitals that polarise easily, or a narrow gap, a start with opposed moments was tried too, and a triplet if that won, if the gap was narrow or, in r²SCAN+rVV10, if one atom had filled and empty levels close together. A molecule with a small gap was tried at other total moments. Other methods began from r²SCAN+rVV10's moments, and on a slab kept an open shell's total. The lowest state is given, and that search can miss a lower one. The values in HSE06-D3(BJ), rev-vdW-DF2 and RPBE are such single points on r²SCAN+rVV10's structures, and not those methods' own minima or saddles. RPBE has no dispersion term, so can put a state that dispersion binds, as it does a large adsorbed molecule, far too high. Short launches in RPBE start each run, seed its spins, and print the charges of r²SCAN+rVV10's orbitals, which they then hold still. Their energies and forces, of which VASP can warn, aren't used.", "search": "Paths were searched with the potential PET-MAD (PET-MAD-S 1.6, learned from r²SCAN without spin), with D3(BJ) added. From 21 choices of reacting atoms it relaxed 97 poses with the bonds half made, tried to climb from 16 of them to saddles, and drove the bonds from 10 other starts, and found 18 paths, repeats included. The choices were of these sorts: the group's H moves to a surface N atom that is bonded to its site, and its O atom bonds to a surface N atom that is bonded to its site; the group's H moves to a surface N atom that is bonded to its site, and its O atom bonds to a surface N atom that is three or more bonds from its site; the group's H moves to a surface N atom that is bonded to its site, and its O atom bonds to a surface Al atom that is two bonds from its site; the group's H moves to a surface N atom that is three or more bonds from its site, and its O atom bonds to a surface N atom that is bonded to its site; the group's H moves to a surface N atom that is three or more bonds from its site, and its O atom bonds to a surface N atom that is three or more bonds from its site; the group's H moves to a surface N atom that is three or more bonds from its site, and its O atom bonds to a surface Al atom that is two bonds from its site; the group's H moves to a surface Al atom that is two bonds from its site, and its O atom bonds to a surface N atom that is bonded to its site; the group's H moves to a surface Al atom that is two bonds from its site, and its O atom bonds to a surface N atom that is three or more bonds from its site. 3 of the lowest paths were then tried in DFT. The record gives one that runs downhill from the gas if there is one, and otherwise the lowest, preferring those without side reactions. Each saddle has a negative curvature in DFT, and was followed down on both sides. A lower path, or another reaction altogether, may exist.", "zero_point_terms": "They are harmonic, from the vibrations of 10 atoms at and around the reacting bonds, with all the others held. Each is for r²SCAN+rVV10's own states, and needn't suit a method whose value is between others. DFT's are from central differences of 0.03 Å, which soften the turning of an X–H, so that a free H₂'s or HF's reads up to about 200i cm⁻¹. "}, "known_errors": ["This sort of step missed our check against measurements. Against a barrier that we estimated from the measured lifetime of SiH₃ on Si(001) and an assumed prefactor, with zero-point terms added and the lowest of our mechanisms, r²SCAN+rVV10 was 0.34 eV too low (36% of its size). On the same structures the error was 0.34 eV (37%) in HSE06-D3(BJ), 0.53 eV (56%) in rev-vdW-DF2, 0.40 eV (43%) in RPBE. These checks, and any counts of repeated searches, are from calculations in our DFT code, another code. On our DFT code's structures for 81 cases, VASP's barriers and energies differed from that code's by a mean 0.016 eV in r²SCAN+rVV10 (1.4% of their mean size), by 0.009 eV or less in HSE06-D3(BJ) and RPBE (under 1%), and by 0.031 eV in rev-vdW-DF2 (3%). In the 38 quickest of 64 cases that were repeated whole, r²SCAN+rVV10's values differed by a median 0.013 eV (1%). But three of those searches ended with another path or site, and had values up to fourfold, or 1.5 eV, apart.", "In 94 random steps of this kind, a second search with two to four times the tries found a path more than 0.1 eV lower, or one with no barrier, in 6, where barriers averaged 1.0 eV. Six slower ones hadn't ended, and neither search can find a mechanism that wasn't among its routes.", "In our DFT code, a finer k-mesh moved barriers and reaction energies by under 0.01 eV on average (under 1%), and by 0.17 eV at most.", "Energies are electronic ones, extrapolated to no smearing, with no zero-point, thermal or entropy terms and no spin–orbit coupling. They hold for this slab and coverage, and the slab's size wasn't varied for this case."], "reacting_bonds": {"site_and_mechanism": "the group's H moves to a surface N atom that is three or more bonds from its site, and its O atom bonds to a surface Al atom that is two bonds from its site", "bonds_to_form": ["H99–N4", "O98–Al5"], "bonds_to_break": ["O98–H99"]}, "outcome": "One saddle was found on the path.", "values": [{"quantity": "barrier", "definition": "The energy of the saddle less that of the surface before the step.", "eV": {"r²SCAN+rVV10": 1.37, "HSE06-D3(BJ)": 1.4, "rev-vdW-DF2": 1.26, "RPBE": 1.38}, "agreement": "The slab's 3 methods with dispersion span 0.14 eV, or 10% of r²SCAN+rVV10's value.", "zero_point_term_to_add_eV": {"r²SCAN+rVV10": -0.1}}, {"quantity": "reverse barrier", "definition": "The energy of the saddle less that of the path's end.", "eV": {"r²SCAN+rVV10": 0.14, "HSE06-D3(BJ)": 0.15, "rev-vdW-DF2": 0.13, "RPBE": 0.15}, "agreement": "The slab's 3 methods with dispersion span 0.02 eV, or 14% of r²SCAN+rVV10's value.", "zero_point_term_to_add_eV": {"r²SCAN+rVV10": -0.11}}, {"quantity": "reaction energy", "definition": "The energy of the path's end less that of the surface before the step. It's negative where the step releases energy. The product is the minimum in which this path ends, and may not be the lowest.", "eV": {"r²SCAN+rVV10": 1.23, "HSE06-D3(BJ)": 1.25, "rev-vdW-DF2": 1.13, "RPBE": 1.23}, "agreement": "The slab's 3 methods with dispersion agree on the sign, and span 0.12 eV, or 10% of r²SCAN+rVV10's value. RPBE, without dispersion, has the same sign as r²SCAN+rVV10.", "zero_point_term_to_add_eV": {"r²SCAN+rVV10": 0.01}}], "rate_constants": {"about": "log₁₀ of rates in s⁻¹ over one saddle at one site, by harmonic transition-state theory. Each takes its method's energies, and r²SCAN+rVV10's quantum vibrations of the atoms that the zero-point terms cover, with those under 50 cm⁻¹ raised to that. The spread is that of the methods with dispersion. It isn't the whole error, since tunnelling, other paths, anharmonic motion and the other atoms' entropy are left out. None is given where a barrier is too low for the theory, or from a molecule that the method binds by under 3kT. They haven't been checked against measurements, and aren't rates of growth or etching.", "tables": [{"of": "From the surface before the step over the saddle.", "rates": [{"celsius": 1100, "log10_per_second": {"r²SCAN+rVV10": 7.5, "HSE06-D3(BJ)": 7.4, "rev-vdW-DF2": 7.9, "RPBE": 7.5}, "spread_in_decades": 0.5}, {"celsius": 1350, "log10_per_second": {"r²SCAN+rVV10": 8.3, "HSE06-D3(BJ)": 8.2, "rev-vdW-DF2": 8.6, "RPBE": 8.2}, "spread_in_decades": 0.4}, {"celsius": 1600, "log10_per_second": {"r²SCAN+rVV10": 8.8, "HSE06-D3(BJ)": 8.7, "rev-vdW-DF2": 9.1, "RPBE": 8.8}, "spread_in_decades": 0.4}]}]}, "notes": ["A separate search over sites and conformers found no product of this equation alone that lies more than 0.05 eV below this path's.", "HSE06-D3(BJ)'s exact exchange is on VASP's coarser grid (PRECFOCK = Fast). "], "states": {"about": "All of these are r²SCAN+rVV10's, unless a key names another method. An atom's number is its place in the cell, and a bonded neighbour is any atom within about 1.3 times the sum of the covalent radii, which at a saddle can be a mere contact. Energies count from the surface before the step, with any arriving gas far away. An imaginary wavenumber is from DFT's curvature along a direction that the optimiser's model gave, so its size is roughly a lower limit. Stiff vibrations are the harmonic ones above 1300 cm⁻¹, of the atoms around the reacting bonds alone. A slab's gap and edges are those of the whole thin slab at its k-points, surface states and underside included, so they aren't the material's own. Those points omit Γ, so they can overstate even the slab's gap, and serve only to compare states. The dipole is the whole cell's, and is positive where its positive end is on top. Bader's charges are from VASP's smooth valence density, in basins that critic2 found, and in tests lay up to 0.23 e from those of our DFT code (about 6% of Si's, and 10% of H's). ", "in_order": [{"state": "the surface before the step", "is": "a minimum", "energy_eV": 0.0, "lengths_Å": {"H99–N4": 3.55, "O98–Al5": 3.52, "O98–H99": 0.96}, "stiff_vibrations_per_cm": [3434, 3837], "bonded_neighbours_Å": {"N4": "Al5 1.76, Al2 1.77, Al22 1.84", "Al5": "N4 1.76, N19 1.84, N7 1.85", "O98": "H99 0.96, Al10 1.72", "H99": "O98 0.96"}, "bader_charges_e": {"N4": -2.31, "Al5": 2.35, "O98": -1.48, "H99": 0.63}, "gap_eV": {"r²SCAN+rVV10": 3.44, "HSE06-D3(BJ)": 4.24}, "band_edges_from_the_vacuum_eV": {"r²SCAN+rVV10": {"highest_filled": -5.9, "lowest_empty": -2.46}, "HSE06-D3(BJ)": {"highest_filled": -6.46, "lowest_empty": -2.22}}, "dipole_e_Å": 0.6}, {"state": "the path's start", "is": "a minimum", "energy_eV": -0.02, "lengths_Å": {"H99–N4": 2.48, "O98–Al5": 3.48, "O98–H99": 0.96}}, {"state": "the saddle", "is": "a saddle", "energy_eV": 1.37, "lengths_Å": {"H99–N4": 1.2, "O98–Al5": 2.02, "O98–H99": 1.32}, "angles_deg": {"O98–H99–N4": 138, "H99–O98–Al5": 69}, "imaginary_wavenumber_per_cm": 993, "stiff_vibrations_per_cm": [1730, 3454], "bonded_neighbours_Å": {"N4": "H99 1.20, Al2 1.78, Al22 1.87, Al5 1.87", "Al5": "N7 1.86, N4 1.87, N19 1.98, H99 1.98, O98 2.02", "O98": "Al10 1.76, Al5 2.02", "H99": "N4 1.20, Al5 1.98"}, "bader_charges_e": {"N4": -2.21, "Al5": 2.38, "O98": -1.55, "H99": 0.55}, "gap_eV": {"r²SCAN+rVV10": 3.7, "HSE06-D3(BJ)": 4.52}, "dipole_e_Å": 0.63}, {"state": "the path's end", "is": "a minimum", "energy_eV": 1.23, "lengths_Å": {"H99–N4": 1.03, "O98–Al5": 1.87, "O98–H99": 1.86}, "stiff_vibrations_per_cm": [3234, 3452], "bonded_neighbours_Å": {"N4": "H99 1.03, Al2 1.80, Al5 1.90, Al22 1.90", "Al5": "O98 1.87, N7 1.88, N4 1.90, N19 2.07", "O98": "Al10 1.75, Al5 1.87", "H99": "N4 1.03"}, "bader_charges_e": {"N4": -2.1, "Al5": 2.39, "O98": -1.61, "H99": 0.5}, "gap_eV": {"r²SCAN+rVV10": 3.3, "HSE06-D3(BJ)": 4.25}, "dipole_e_Å": 0.61}]}, "structures": {"about": "Positions in Å of the reacting groups and the atoms that hold them, with the vacuum along +z. The slab is periodic in its plane, so two bonded atoms may be printed a cell apart. The minima and saddles are r²SCAN+rVV10's.", "the path's start": "Al2 6.13 0.08 13.31; N4 6.29 1.85 13.48; Al5 4.66 2.52 13.30; N7 4.47 4.35 13.49; Al10 6.33 5.04 13.62; N19 3.59 1.91 11.94; Al22 7.20 2.50 12.00; O98 6.91 4.45 15.13; H99 7.02 3.49 15.18", "the saddle": "Al2 6.15 -0.04 13.30; N4 6.40 1.73 13.43; Al5 4.83 2.74 13.52; N7 4.29 4.52 13.38; Al10 6.20 4.98 13.61; N19 3.69 1.96 12.09; Al22 7.23 2.46 11.93; O98 6.13 3.65 14.77; H99 6.64 2.52 14.29", "the path's end": "Al2 6.14 -0.12 13.29; N4 6.40 1.66 13.43; Al5 4.89 2.80 13.61; N7 4.27 4.56 13.37; Al10 6.19 5.01 13.64; N19 3.72 1.97 12.13; Al22 7.23 2.47 11.93; O98 6.06 3.69 14.78; H99 6.84 2.09 14.26"}, "run_times": ["relaxations with the learned potential PET-MAD and D3(BJ) (99 atoms): 111 s on 8 vCPUs (AMD EPYC).", "search for the step's paths with the learned potential PET-MAD and D3(BJ) (99 atoms): 2,449 s on 16 vCPUs (AMD EPYC).", "r²SCAN+rVV10 relaxation in VASP, with the learned potential PET-MAD choosing the steps, 3 runs (99 atoms): 302 to 359 s each on 32 vCPUs (AMD EPYC, Intel Xeon).", "r²SCAN+rVV10 single point in VASP, after a rough start in RPBE, 6 runs (99 atoms): 192 to 300 s each on 32 vCPUs (AMD EPYC, Intel Xeon).", "r²SCAN+rVV10 search for saddles and their ends in VASP, with the learned potential PET-MAD choosing the steps (99 atoms): 2,822 s on 32 vCPUs (AMD EPYC).", "rev-vdW-DF2 single point in VASP, after a rough start in RPBE, 3 runs (99 atoms): 163 to 237 s each on 16 vCPUs (AMD EPYC, Intel Xeon).", "RPBE single point in VASP, after a rough start in RPBE, 3 runs (99 atoms): 145 to 192 s each on 16 vCPUs (AMD EPYC, Intel Xeon).", "HSE06-D3(BJ) single point in VASP, after a rough start in RPBE, 3 runs (99 atoms): 845 to 1,092 s each on 32 vCPUs (AMD EPYC).", "r²SCAN+rVV10 force constants by finite differences in VASP, 3 runs (99 atoms): 3,634 to 4,201 s each on 32 vCPUs (AMD EPYC, Intel Xeon).", "search for the lowest product with the learned potential PET-MAD and D3(BJ) (99 atoms): 243 s on 16 vCPUs (Intel Xeon)."]}